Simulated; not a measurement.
{"material": "amorphous AlPO₄ on monolayer MoS₂", "family": "amorphous insulators on monolayer channels", "design": {"channel": "MoS2", "host": "P", "guest": "Al", "share": 0.5, "nitrogen": 0}, "what": "one cell of amorphous AlPO₄", "formula": "Al19O76P19", "method": "Quenched from the melt with the learned potential PET-MAD, which also gave the vibrations, and relaxed with its cell in r²SCAN (our DFT code). The gap with vibrations is from one snapshot, so its difference from the gap at rest is noisy. A gap is at Γ. It passes over one filled level for every 20 anions, and up to as many empty ones that are spread over fewer than ten atoms. The optical permittivity is from r²SCAN in VASP.", "check_against_measurements": {"summary": "This method failed its check, against 20 barriers for holes by photoemission on MoS₂ and WS₂ of one or more layers. A change of insulator was 1.31 eV off (root mean square), where 0.5 was allowed and predicting no change gives 1.28. The values were 1.0 eV off, and the worst, one each of TiO₂ and ZnO, 2.5 eV. Three changes of channel on silica were 0.95 eV off, against 0.57. Six conduction edges by internal photoemission were from 0.4 eV too low to 1.4 eV too high. These figures are from before hydrogen was tethered to the anions in the melt. The channel's gap, which the barrier for electrons subtracts, is unchecked, as are the density, the permittivity and the bonds.", "properties": {}}, "caveats": ["By our own rule, a cell is partly crystallised if its cations' strongest Bragg peak is over half a perfect crystal's. Glassy ones have 0.15 to 0.4 of it, and some lie between.", "The hybrid's gaps of these glasses can miss those of real films by about 2 eV either way. Silica's is 9.9 eV against a measured 8.9 (Afanas'ev and Stesmans, 2000)."], "quench_ps": 13.8, "partly_crystallised": false, "density_g_cm3": 2.072, "optical_permittivity_zz": 2.01, "gap_ev": {"r2scan": 5.196, "hse06": 6.287, "dielectric_dependent_pbe0": 9.6, "dielectric_dependent_pbe0_with_vibrations": 9.065}, "cations": {"Al": {"anions_around": 4.105, "median_bond_angstrom": 1.769}, "P": {"anions_around": 4.0, "median_bond_angstrom": 1.525}}, "largest_force_left_ev_angstrom": 0.026, "structure_from_learned_potential": {"lattice_angstrom": [[12.302, 0.0, 0.0], [0.0, 12.302, 0.0], [0.0, 0.0, 12.302]], "sites_fractional": [["O", 0.2015, 0.3989, 0.5437], ["O", 0.3215, 0.0822, 0.5044], ["O", 0.5297, 0.9024, 0.0228], ["O", 0.6024, 0.4555, 0.9342], ["P", 0.4574, 0.8919, 0.7268], ["P", 0.9242, 0.6486, 0.3332], ["Al", 0.54, 0.7488, 0.5553], ["P", 0.1805, 0.3297, 0.2221], ["O", 0.479, 0.1584, 0.1242], ["O", 0.9506, 0.3433, 0.698], ["O", 0.9506, 0.9929, 0.614], ["P", 0.9675, 0.0143, 0.0988], ["O", 0.8889, 0.1473, 0.7635], ["O", 0.6678, 0.592, 0.1938], ["O", 0.0907, 0.0147, 0.7649], ["P", 0.8078, 0.8447, 0.7954], ["Al", 0.0318, 0.7433, 0.7835], ["O", 0.4094, 0.7651, 0.1765], ["O", 0.049, 0.5464, 0.5257], ["Al", 0.1887, 0.5407, 0.4989], ["O", 0.3896, 0.1242, 0.3], ["Al", 0.2072, 0.9577, 0.0975], ["O", 0.9288, 0.1317, 0.111], ["Al", 0.6581, 0.6703, 0.083], ["O", 0.5379, 0.2931, 0.8197], ["O", 0.2776, 0.4842, 0.393], ["Al", 0.0271, 0.2217, 0.0582], ["O", 0.0993, 0.1702, 0.9541], ["O", 0.5168, 0.982, 0.2231], ["O", 0.1855, 0.9883, 0.3742], ["O", 0.7316, 0.6069, 0.9721], ["O", 0.3554, 0.2912, 0.4573], ["O", 0.9293, 0.8355, 0.8151], ["Al", 0.8202, 0.0612, 0.6572], ["O", 0.9159, 0.7367, 0.0493], ["O", 0.7991, 0.4134, 0.1392], ["O", 0.2134, 0.8265, 0.1574], ["O", 0.7148, 0.5337, 0.7799], ["O", 0.052, 0.1705, 0.6377], ["P", 0.056, 0.0449, 0.6502], ["P", 0.9843, 0.6438, 0.0064], ["P", 0.5859, 0.9934, 0.5552], ["O", 0.8924, 0.9392, 0.1627], ["O", 0.6753, 0.4006, 0.3362], ["O", 0.9728, 0.982, 0.9785], ["O", 0.4998, 0.9904, 0.6558], ["O", 0.509, 0.357, 0.2303], ["O", 0.2935, 0.3164, 0.1755], ["P", 0.8692, 0.4239, 0.0399], ["O", 0.0408, 0.6257, 0.2955], ["P", 0.5986, 0.3074, 0.3051], ["Al", 0.6073, 0.8311, 0.9238], ["O", 0.3312, 0.782, 0.9572], ["O", 0.2856, 0.7907, 0.3379], ["O", 0.5482, 0.2531, 0.4023], ["O", 0.8539, 0.1898, 0.5812], ["O", 0.5537, 0.7091, 0.9931], ["P", 0.2627, 0.3668, 0.4395], ["Al", 0.0838, 0.0418, 0.9038], ["O", 0.7717, 0.7486, 0.7239], ["P", 0.7094, 0.5106, 0.899], ["P", 0.4273, 0.0647, 0.1997], ["O", 0.3316, 0.017, 0.1379], ["Al", 0.7346, 0.6243, 0.6657], ["O", 0.6262, 0.6459, 0.5835], ["O", 0.9949, 0.6396, 0.885], ["O", 0.8747, 0.7428, 0.2725], ["P", 0.9286, 0.2291, 0.674], ["O", 0.1372, 0.4434, 0.1985], ["O", 0.1946, 0.9584, 0.9544], ["O", 0.1602, 0.7839, 0.7976], ["P", 0.5521, 0.3286, 0.9313], ["Al", 0.6383, 0.1706, 0.1078], ["O", 0.8554, 0.5467, 0.3261], ["O", 0.4491, 0.347, 0.0017], ["Al", 0.7421, 0.4919, 0.2521], ["O", 0.6915, 0.046, 0.0917], ["O", 0.6349, 0.2671, 0.0041], ["O", 0.6902, 0.047, 0.588], ["O", 0.0926, 0.6359, 0.0653], ["Al", 0.8453, 0.8096, 0.1504], ["Al", 0.6193, 0.9357, 0.1291], ["P", 0.9599, 0.6234, 0.5638], ["Al", 0.2552, 0.8562, 0.8672], ["Al", 0.1297, 0.5826, 0.1917], ["Al", 0.432, 0.1625, 0.4338], ["O", 0.3517, 0.925, 0.7785], ["O", 0.8037, 0.4256, 0.9296], ["O", 0.0837, 0.0066, 0.1464], ["O", 0.6019, 0.8745, 0.5217], ["Al", 0.4394, 0.7877, 0.037], ["O", 0.1837, 0.3107, 0.35], ["O", 0.9244, 0.538, 0.0509], ["P", 0.2929, 0.754, 0.2157], ["O", 0.5501, 0.8705, 0.8052], ["O", 0.2945, 0.8761, 0.5145], ["O", 0.5265, 0.0576, 0.47], ["O", 0.9558, 0.3414, 0.0264], ["O", 0.4472, 0.7895, 0.6584], ["Al", 0.4262, 0.3, 0.1324], ["O", 0.1529, 0.9998, 0.5796], ["O", 0.778, 0.9525, 0.7468], ["O", 0.258, 0.6358, 0.2138], ["O", 0.2368, 0.6777, 0.5028], ["P", 0.3145, 0.7644, 0.4593], ["O", 0.0048, 0.7003, 0.6478], ["O", 0.7464, 0.833, 0.9059], ["P", 0.2361, 0.9975, 0.4809], ["O", 0.854, 0.5725, 0.5988], ["O", 0.4312, 0.7272, 0.4599], ["O", 0.702, 0.8087, 0.1298], ["O", 0.6637, 0.2261, 0.2353], ["O", 0.1023, 0.248, 0.1784], ["O", 0.9318, 0.691, 0.4545]]}, "structure_after_r2scan": {"lattice_angstrom": [[12.347, 0.086, 0.31], [0.086, 12.347, 0.238], [0.31, 0.238, 12.193]], "sites_fractional": [["O", 0.1971, 0.391, 0.5548], ["O", 0.3242, 0.0674, 0.5149], ["O", 0.5255, 0.9034, 0.0222], ["O", 0.6141, 0.47, 0.9643], ["P", 0.4607, 0.8804, 0.722], ["P", 0.9119, 0.6522, 0.3416], ["Al", 0.5479, 0.7368, 0.551], ["P", 0.1743, 0.3347, 0.2307], ["O", 0.4757, 0.1655, 0.1272], ["O", 0.945, 0.3215, 0.535], ["O", 0.96, 0.9733, 0.6207], ["P", 0.9653, 0.0191, 0.1034], ["O", 0.8651, 0.1714, 0.6776], ["O", 0.6667, 0.5929, 0.2052], ["O", 0.0814, 0.0426, 0.7651], ["P", 0.8065, 0.8526, 0.7896], ["Al", 0.0314, 0.7521, 0.7842], ["O", 0.4078, 0.759, 0.1816], ["O", 0.056, 0.554, 0.5281], ["Al", 0.1949, 0.5332, 0.5098], ["O", 0.3788, 0.1248, 0.3028], ["Al", 0.2063, 0.9626, 0.101], ["O", 0.9289, 0.1369, 0.1176], ["Al", 0.6571, 0.6762, 0.0946], ["O", 0.5557, 0.3346, 0.825], ["O", 0.2773, 0.4758, 0.3974], ["Al", 0.0318, 0.2266, 0.0681], ["O", 0.1049, 0.1749, 0.9614], ["O", 0.5017, 0.9808, 0.2208], ["O", 0.1963, 0.9768, 0.3852], ["O", 0.7418, 0.6201, 0.9843], ["O", 0.3424, 0.2768, 0.4581], ["O", 0.9262, 0.8431, 0.8114], ["Al", 0.8229, 0.046, 0.617], ["O", 0.9141, 0.7438, 0.059], ["O", 0.8041, 0.4161, 0.1551], ["O", 0.2172, 0.8344, 0.171], ["O", 0.7201, 0.544, 0.7961], ["O", 0.0548, 0.1522, 0.5889], ["P", 0.0583, 0.0372, 0.6445], ["P", 0.9845, 0.653, 0.0138], ["P", 0.5873, 0.9797, 0.5355], ["O", 0.8859, 0.9438, 0.167], ["O", 0.667, 0.3945, 0.3448], ["O", 0.9747, 0.9923, 0.9814], ["O", 0.5063, 0.9767, 0.6449], ["O", 0.5041, 0.3569, 0.24], ["O", 0.2897, 0.3257, 0.1829], ["P", 0.8772, 0.4318, 0.0542], ["O", 0.0264, 0.6319, 0.293], ["P", 0.5927, 0.3042, 0.3122], ["Al", 0.6062, 0.8326, 0.9236], ["O", 0.3313, 0.7834, 0.9627], ["O", 0.2847, 0.7744, 0.3495], ["O", 0.54, 0.2457, 0.4111], ["O", 0.8782, 0.1265, 0.4918], ["O", 0.5566, 0.7108, 0.0005], ["P", 0.2545, 0.3586, 0.446], ["Al", 0.0899, 0.0513, 0.9063], ["O", 0.7728, 0.7554, 0.7241], ["P", 0.7192, 0.5237, 0.9172], ["P", 0.4173, 0.0695, 0.1999], ["O", 0.3234, 0.0316, 0.1359], ["Al", 0.7414, 0.6286, 0.6746], ["O", 0.6395, 0.6415, 0.5871], ["O", 0.9923, 0.6482, 0.8908], ["O", 0.8578, 0.7476, 0.2846], ["P", 0.9268, 0.2081, 0.5672], ["O", 0.1287, 0.4479, 0.2067], ["O", 0.1972, 0.9627, 0.9555], ["O", 0.156, 0.7948, 0.8061], ["P", 0.5608, 0.3491, 0.942], ["Al", 0.635, 0.1736, 0.1121], ["O", 0.8443, 0.5506, 0.3423], ["O", 0.4532, 0.3611, 0.0112], ["Al", 0.7392, 0.4925, 0.267], ["O", 0.6836, 0.0481, 0.0925], ["O", 0.6369, 0.2737, 0.008], ["O", 0.6916, 0.0317, 0.5594], ["O", 0.0939, 0.6461, 0.0657], ["Al", 0.8373, 0.8162, 0.1589], ["Al", 0.61, 0.9377, 0.1274], ["P", 0.9663, 0.6284, 0.5714], ["Al", 0.2552, 0.8561, 0.8715], ["Al", 0.1226, 0.5872, 0.1946], ["Al", 0.4255, 0.1527, 0.4354], ["O", 0.3528, 0.9163, 0.7714], ["O", 0.8154, 0.4392, 0.9436], ["O", 0.0788, 0.005, 0.1509], ["O", 0.6045, 0.8618, 0.5042], ["Al", 0.4377, 0.7865, 0.0401], ["O", 0.1731, 0.3118, 0.3595], ["O", 0.9297, 0.545, 0.0662], ["P", 0.2902, 0.7514, 0.2238], ["O", 0.5473, 0.8602, 0.8039], ["O", 0.3066, 0.8615, 0.5211], ["O", 0.524, 0.0435, 0.453], ["O", 0.9648, 0.3502, 0.0354], ["O", 0.4554, 0.7774, 0.6585], ["Al", 0.424, 0.3073, 0.1421], ["O", 0.1617, 0.9749, 0.5953], ["O", 0.7768, 0.9585, 0.7329], ["O", 0.2495, 0.637, 0.217], ["O", 0.2515, 0.6631, 0.5233], ["P", 0.324, 0.7503, 0.4678], ["O", 0.0116, 0.7071, 0.6487], ["O", 0.7434, 0.8453, 0.9032], ["P", 0.2444, 0.9812, 0.4914], ["O", 0.8664, 0.5729, 0.6204], ["O", 0.4413, 0.7149, 0.4591], ["O", 0.6956, 0.8133, 0.1351], ["O", 0.6584, 0.2253, 0.2391], ["O", 0.1029, 0.2517, 0.1865], ["O", 0.9263, 0.6923, 0.4624]]}, "run_times": ["r²SCAN and HSE06 on the channel in our DFT code, 2 runs (3 to 12 atoms): 8 to 30 s each on 16 vCPUs (AMD EPYC, Intel Xeon).", "melt, quench and vibrations of the glass with PET-MAD, 6 runs (114 atoms): 1,860 to 2,666 s each on 4 vCPUs (AMD EPYC, Intel Xeon).", "r²SCAN relaxation of the glass in our DFT code, 6 runs (114 atoms): 264 to 468 s each on 16 vCPUs (AMD EPYC, Intel Xeon).", "levels of the glass in our DFT code, once with HSE06 and twice with dielectric-dependent PBE0, 6 runs (114 atoms): 201 to 422 s each on 16 vCPUs (AMD EPYC).", "melt and quench of the film with PET-MAD, 16 runs (138 atoms): 1,365 to 2,712 s each on 4 vCPUs (AMD EPYC, Intel Xeon).", "relaxation of the sheet on the film with PET-MAD and D3, 16 runs (174 atoms): 286 to 828 s each on 4 vCPUs (AMD EPYC, Intel Xeon).", "r²SCAN+rVV10 relaxation of the stack in our DFT code, 16 runs (174 atoms): 56 to 280 s each on 16 vCPUs (AMD EPYC, Intel Xeon)."]}